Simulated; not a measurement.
{"molecule": "V(SMe)4", "what": "How tetrakis(methanethiolato)vanadium ionises, takes up an electron and breaks into ions, in the gas", "formula": "C4H12S4V", "ligands": {"SMe": "methanethiolato"}, "about": "Each species is calculated as one molecule in vacuum, in its lowest form found. Molecules are chosen to fill series, and some have never been made.", "series": ["The ions of M(SMe)4, in the gas", "The ions of VX4, in the gas", "The ions of VCl₄₋ₙ(SMe)ₙ, in the gas", "Ions by the loss of SMe from M(SMe)4, in the gas", "Ions by the loss of X from VX4, in the gas"], "method": {"program": "PySCF 2.15.1, with density fitting. Our own code converges most of its orbitals, by direct minimisation, moves the atoms, and does some of its sums in a faster order.", "structures": "Relaxed in ωB97X-D3(BJ) and def2-TZVP (def2-SVP on C and H past 12 atoms), with core potentials beyond Kr, and with diffuse s and p functions for an anion. Differences of its forces gave the harmonic vibrations. Hirshfeld's charges and spins rest on spherical, spin-restricted Hartree–Fock atoms in their ground configurations, with fractional fillings.", "search": "A neutral's shapes, conformers and spins were searched with the learned potential OrbMol-v2, and then with DFT. Each ion was relaxed in its likely spins, first in def2-SVP, from the neutral's structure, from forms that the potential proposed and, with up to 8 atoms, from stretched and bent ones. SMe⁺ also started with a hydrogen moved on to the radical's N, O or S. An ion is given in the lowest form that any start reached, even if its bonds changed. Other isomers weren't searched for, and may lie lower. For V(SMe)3⁻, a low form with other bonds that the search had passed over was then tried in ωB97M-V. Whatever its spin, such a further form is given only if, with the shared terms, it's over 0.05 eV below the first in ωB97M-V, and below it in another functional too.", "energies": "Differences of single points on those structures, with all electrons and scalar relativity (X2C), in x2c-TZVPPall with diffuse s, p and d functions (on H, x2c-TZVPall with a diffuse s). Each electronic state is the lowest found in ωB97X-D3(BJ), and the other methods start from it. Open shells are unrestricted, and so is a singlet where that was found to lower it. The main method is ωB97M-V, whose VV10 term is added after convergence, and B2GP-PLYP is a double hybrid. Each species has the spin that is lowest in ωB97M-V, unless all three other functionals put another lower. PBE0, and r²SCAN more so, tend to spread a hole or an extra electron too widely, which makes such ions too stable. An anion counts only if it holds its electron, in ωB97M-V and at its own structure, since the energy of one that doesn't depends on the basis.", "shared_terms": "Every method's value includes the same spin–orbit shift, from two-component X2C with Boettger's screening, in a split-valence basis, with 30% exact and 70% non-collinear Slater exchange, whose spin part is scaled where a transition metal's spin would otherwise change. In tests that scaling itself lowered a state by up to 0.14 eV (2% of an ionisation energy), and which states had it isn't recorded. The shift can also miss much of a degenerate level's lowering, which matters most in small radicals of heavy metals. Adiabatic values and thresholds are for 0 K, with the same unscaled zero-point energies. Vertical ones have none. An affinity is positive where the anion lies below the neutral.", "neutrals_whose_search_was_refined_in_PBE0-D3(BJ)_in_dft": ["V(SMe)4", "V(SMe)3", "SMe"]}, "checks_against_measurements": ["On 24 measured vertical ionisation energies of transition metals' compounds (d⁰ and d¹⁰ halides and oxides, metallocenes and two carbonyls), ωB97M-V is off by a mean of 0.22 eV (2.3%), which passes the limit of 5% that was set beforehand, as do its trends. It had no case like this one, so this counts as unchecked.", "On 23 measured adiabatic ionisation energies of transition metals' compounds (small oxides, carbonyls, Cp compounds and three monofluorides), ωB97M-V is off by a mean of 0.22 eV (2.9%), which passes the limit of 5% that was set beforehand, as do its trends. It had no case like this one, so this counts as unchecked.", "On 36 measured adiabatic electron affinities of transition metals' compounds (mostly oxides and carbonyls, with only two halides), ωB97M-V is off by a mean of 0.20 eV (9.8%), which passes the limit of 12% that was set beforehand, as do its trends. It had no case like this one, so this counts as unchecked.", "On 14 measured vertical detachment energies (two thirds of them of metal halides' closed-shell anions), ωB97M-V is off by a mean of 0.13 eV (2.7%), but that is too few to judge. It gave no value for 1 more. Its mean signed error is -2.0%, and its largest is 0.22 eV. Its differences between related molecules are 17% off, and 5 of the 5 that are clearly not zero have the right sign. The other methods' mean errors are PBE0-D3(BJ) 11.1% on 14, r²SCAN-D4 15.0% on 14, B2GP-PLYP-D3(BJ) 5.4% on 14, CCSD(T) 1.2% on 14.", "On 16 measured thresholds of dissociative ionisation (of halomethanes, three hydrides and three carbonyls), ωB97M-V is off by a mean of 0.25 eV (2.1%), which passes the limit of 3% that was set beforehand, as do its trends. It had no case like this one, so this counts as unchecked.", "Vertical affinities and the other thresholds have no check of their own."], "check_of_the_search": "120 of these molecules, of up to 25 atoms, were drawn at random and calculated again from other starts, with twice the search. Of 63 main-group ones, 59 kept their ionisation energies and adiabatic affinity within 0.05 eV (about 0.5% of an ionisation energy), and in 1 a value changed by over 0.2 eV or only one search found the ion. Of 57 with a transition metal, 54 kept their ionisation energies and adiabatic affinity within 0.05 eV (about 0.5% of an ionisation energy), and in none a value changed by over 0.2 eV or only one search found the ion.", "check_in_a_second_code": "Psi4 1.11 repeated ωB97M-V's single points for 56 small molecules drawn at random, from its own first guess and with no search for the electronic state. Of 99 adiabatic ionisation energies and affinities, 88 agree within 0.02 eV (about 0.2% of an ionisation energy, or 1% of an affinity), and 9 differ by over 0.1 eV. In 8 of those Psi4's total energies are the higher, as they would be if it stopped in a higher state. The median difference is 0.3 meV. ", "doubts": ["Some of these results are doubtful; see the notes after them."], "ionisation": {"vertical_ionisation_energy": {"eV": {"ωB97M-V": 8.03, "PBE0-D3(BJ)": 7.81, "r²SCAN-D4": 7.43, "B2GP-PLYP-D3(BJ)": 6.83}, "agreement": "They agree on its sign, and span 1.20 eV (15% of ωB97M-V's).", "of_which_eV": {"spin–orbit": 0.0}}, "adiabatic_ionisation_energy": {"eV": {"ωB97M-V": 7.6, "PBE0-D3(BJ)": 7.4, "r²SCAN-D4": 7.07, "B2GP-PLYP-D3(BJ)": 6.41}, "agreement": "They agree on its sign, and span 1.19 eV (16% of ωB97M-V's).", "of_which_eV": {"zero-point": 0.03, "spin–orbit": 0.0}}, "the_ion's_relaxation_from_the_neutral's_structure_in_ωB97M-V_eV": -0.46, "the_orbital_that_is_emptied_in_ωB97M-V": {"percent_on": {"V 3d": 88}, "rms_radius_Å": 1.3, "without_that_electron_it_is_a": "singlet"}}, "attachment": {"vertical_electron_affinity": {"eV": {"ωB97M-V": 2.0, "PBE0-D3(BJ)": 1.72, "r²SCAN-D4": 1.35, "B2GP-PLYP-D3(BJ)": 1.18}, "agreement": "They agree on its sign, and span 0.82 eV (41% of ωB97M-V's).", "of_which_eV": {"spin–orbit": 0.0}}, "adiabatic_electron_affinity": {"eV": {"ωB97M-V": 2.6, "PBE0-D3(BJ)": 2.25, "r²SCAN-D4": 1.89, "B2GP-PLYP-D3(BJ)": 1.72}, "agreement": "They agree on its sign, and span 0.88 eV (34% of ωB97M-V's).", "of_which_eV": {"zero-point": 0.06, "spin–orbit": 0.0}}, "anion's_vertical_detachment_energy": {"eV": {"ωB97M-V": 2.9, "PBE0-D3(BJ)": 2.55, "r²SCAN-D4": 2.12, "B2GP-PLYP-D3(BJ)": 2.01}, "agreement": "They agree on its sign, and span 0.89 eV (31% of ωB97M-V's).", "of_which_eV": {"spin–orbit": 0.0}}, "the_ion's_relaxation_from_the_neutral's_structure_in_ωB97M-V_eV": -0.54, "the_extra_electron's_orbital_in_the_relaxed_anion_in_ωB97M-V": {"percent_on": {"V 3d": 65, "S 3p": 32}, "rms_radius_Å": 1.7, "without_that_electron_it_is_a": "doublet"}}, "breaking": {"a_threshold_is": "The least energy that an electron has to bring, for two parts at rest in their lowest forms. An ion can appear later than that, since no barrier or rate of breaking is calculated, and attachment happens only at the molecule's resonances, which aren't calculated either. A negative threshold means that the step gives out energy. To break a bond into neutrals or an ion pair, an electron usually has to excite the molecule first, which can take several eV more than the energy given. Only the breaks that are listed were calculated, and another, such as one within a ligand or the loss of H2 or HX, may need less.", "breaks": [{"parts": [{"species": "V(SMe)3", "name": "tris(methanethiolato)vanadium", "spins": {"V(SMe)3": "triplet", "V(SMe)3⁺": "doublet", "V(SMe)3⁻": "quartet"}, "in_ωB97M-V_eV": {"adiabatic ionisation energy": 7.46, "adiabatic electron affinity, to V(SMe)3⁻ (rearranged)": 2.01}, "notes": ["V(SMe)3 has 2 further V–H contacts at a bonding distance (2.01, 2.02 Å).", "V(SMe)3⁻ has 2 stretched or broken V–H bonds (3.06, 3.07 Å).", "In the search's def2-SVP, the lowest form with the neutral's bonds is a quartet 0.3 eV higher, which may not be a minimum."]}, {"species": "SMe", "name": "methanethiyl radical", "spins": {"SMe": "doublet", "SMe⁺": "singlet", "SMe⁻": "singlet"}, "in_ωB97M-V_eV": {"adiabatic ionisation energy, to SMe⁺ (rearranged)": 7.86, "adiabatic electron affinity": 1.8}, "notes": ["SMe⁺ has 1 stretched or broken C–H bond (2.25 Å) and 1 new S–H contact at a bonding distance (1.35 Å).", "In the search's def2-SVP, the lowest form with the neutral's bonds is a triplet 1.2 eV higher, which may not be a minimum."]}], "thresholds": [{"bond dissociation energy at 0 K": "V(SMe)4 → V(SMe)3 + SMe", "eV": {"ωB97M-V": 2.33, "PBE0-D3(BJ)": 2.59, "r²SCAN-D4": 2.9, "B2GP-PLYP-D3(BJ)": 3.2}, "agreement": "They agree on its sign, and span 0.87 eV (37% of ωB97M-V's).", "of_which_eV": {"zero-point": -0.11, "spin–orbit": -0.01}}, {"dissociative ionisation": "e⁻ + V(SMe)4 → V(SMe)3⁺ + SMe + 2 e⁻", "eV": {"ωB97M-V": 9.79, "PBE0-D3(BJ)": 9.83, "r²SCAN-D4": 9.82, "B2GP-PLYP-D3(BJ)": 10.19}, "agreement": "They agree on its sign, and span 0.40 eV (4% of ωB97M-V's).", "of_which_eV": {"zero-point": -0.09, "spin–orbit": -0.01}, "dissociation_energy_of_V(SMe)4⁺_into_these_in_ωB97M-V_eV": 2.2}, {"dissociative ionisation": "e⁻ + V(SMe)4 → V(SMe)3 + SMe⁺ (rearranged) + 2 e⁻", "eV": {"ωB97M-V": 10.19, "PBE0-D3(BJ)": 10.6, "r²SCAN-D4": 10.89, "B2GP-PLYP-D3(BJ)": 11.11}, "agreement": "They agree on its sign, and span 0.92 eV (9% of ωB97M-V's).", "of_which_eV": {"zero-point": -0.12, "spin–orbit": 0.0}, "dissociation_energy_of_V(SMe)4⁺_into_these_in_ωB97M-V_eV": 2.59}, {"dissociative attachment": "e⁻ + V(SMe)4 → V(SMe)3⁻ (rearranged) + SMe", "eV": {"ωB97M-V": 0.32, "PBE0-D3(BJ)": 0.73, "r²SCAN-D4": 1.28, "B2GP-PLYP-D3(BJ)": 1.45}, "agreement": "They agree on its sign, and span 1.13 eV (353% of ωB97M-V's).", "of_which_eV": {"zero-point": -0.16, "spin–orbit": -0.01}, "dissociation_energy_of_V(SMe)4⁻_into_these_in_ωB97M-V_eV": 2.92}, {"dissociative attachment": "e⁻ + V(SMe)4 → V(SMe)3 + SMe⁻", "eV": {"ωB97M-V": 0.53, "PBE0-D3(BJ)": 0.9, "r²SCAN-D4": 1.2, "B2GP-PLYP-D3(BJ)": 1.48}, "agreement": "They agree on its sign, and span 0.95 eV (179% of ωB97M-V's).", "of_which_eV": {"zero-point": -0.09, "spin–orbit": 0.0}, "dissociation_energy_of_V(SMe)4⁻_into_these_in_ωB97M-V_eV": 3.13}, {"ion pair": "e⁻ + V(SMe)4 → V(SMe)3⁺ + SMe⁻ + e⁻", "eV": {"ωB97M-V": 8.0, "PBE0-D3(BJ)": 8.14, "r²SCAN-D4": 8.12, "B2GP-PLYP-D3(BJ)": 8.47}, "agreement": "They agree on its sign, and span 0.47 eV (6% of ωB97M-V's).", "of_which_eV": {"zero-point": -0.08, "spin–orbit": 0.0}}]}], "notes": ["In ωB97M-V the lowest dissociative ionisation here is e⁻ + V(SMe)4 → V(SMe)3⁺ + SMe + 2 e⁻, at 9.79 eV. It's the lowest in the other methods too.", "In ωB97M-V the lowest dissociative attachment here is e⁻ + V(SMe)4 → V(SMe)3⁻ (rearranged) + SMe, at 0.32 eV. Another is lower in r²SCAN-D4.", "Of the thresholds given, the lowest whose ion keeps its own bonds is e⁻ + V(SMe)4 → V(SMe)3 + SMe⁻, at 0.53 eV."]}, "structures": [{"species": "V(SMe)4", "spin": "doublet", "⟨S²⟩_in_ωB97M-V": 0.78, "in_ωB97X-D3(BJ)": {"parts": [{"part": "V", "count": 1, "Hirshfeld_charge_e": 0.21, "Hirshfeld_spin": 1.04}, {"part": "SMe", "count": 4, "distances_Å": {"V–S": 2.19}, "Hirshfeld_charge_e": -0.05, "Hirshfeld_spin": -0.01}], "angles_degrees": {"S–V–S": [109, 110]}, "zero_point_energy_eV": 4.299, "atoms_Å": "V 0.000 0.000 0.000; C 0.777 1.175 -2.796; S 1.381 -0.135 -1.694; H 0.832 2.150 -2.293; H -0.263 0.976 -3.088; H 1.413 1.187 -3.691; C -0.688 -1.238 2.793; S 0.544 -1.512 1.488; H -0.495 -1.958 3.600; H -0.604 -0.216 3.185; H -1.701 -1.393 2.397; C -1.946 -2.025 -1.382; S -2.048 -0.350 -0.690; H -1.639 -2.738 -0.605; H -2.940 -2.299 -1.760; H -1.220 -2.052 -2.205; C 1.865 2.095 1.390; S 0.122 1.995 0.894; H 2.516 1.994 0.512; H 2.030 3.075 1.859; H 2.101 1.300 2.110"}}, {"species": "V(SMe)4⁺", "spin": "singlet", "spins_relaxed": ["singlet", "triplet"], "starts_relaxed": {"by the learned potential": 68, "by DFT": 6}, "in_ωB97X-D3(BJ)": {"parts": [{"part": "V", "count": 1, "Hirshfeld_charge_e": 0.23}, {"part": "SMe", "count": 1, "distances_Å": {"V–S": 2.156}, "Hirshfeld_charge_e": 0.15}, {"part": "SMe", "count": 2, "distances_Å": {"V–S": 2.129}, "Hirshfeld_charge_e": 0.19}, {"part": "SMe", "count": 1, "distances_Å": {"V–S": 2.127}, "Hirshfeld_charge_e": 0.23}], "angles_degrees": {"S–V–S": [100, 101, 107, 110, 115, 121]}, "zero_point_energy_eV": 4.325, "atoms_Å": "V 0.000 0.000 0.000; C 0.070 0.600 -3.134; S 1.207 0.430 -1.733; H -0.465 1.555 -3.053; H -0.641 -0.233 -3.160; H 0.686 0.591 -4.044; C -1.253 2.835 0.015; S -1.802 1.117 -0.186; H -1.187 3.067 1.086; H -2.016 3.471 -0.455; H -0.280 3.000 -0.465; C -1.515 -2.341 1.472; S -0.772 -1.978 -0.143; H -0.723 -2.473 2.220; H -2.081 -3.275 1.356; H -2.189 -1.529 1.770; C 2.188 -0.187 1.376; S 0.642 0.570 1.946; H 2.087 -0.711 0.395; H 2.967 0.576 1.259; H 2.485 -0.964 2.092"}}, {"species": "V(SMe)4⁻", "spin": "triplet", "⟨S²⟩_in_ωB97M-V": 2.02, "spins_relaxed": ["singlet", "triplet"], "electronic_energies_of_other_low_spins_over_this_one_eV": {"singlet": {"ωB97M-V": 0.43, "PBE0-D3(BJ)": 0.43, "r²SCAN-D4": 0.43, "B2GP-PLYP-D3(BJ)": 0.49, "note": "This is a mixture of spins (⟨S²⟩ is 0.84 in ωB97M-V), so the pure singlet's gap may differ much. It's probably about twice as large."}}, "starts_relaxed": {"by the learned potential": 68, "by DFT": 5}, "in_ωB97X-D3(BJ)": {"parts": [{"part": "V", "count": 1, "Hirshfeld_charge_e": 0.18, "Hirshfeld_spin": 1.83}, {"part": "SMe", "count": 4, "distances_Å": {"V–S": 2.301}, "Hirshfeld_charge_e": -0.29, "Hirshfeld_spin": 0.04}], "angles_degrees": {"S–V–S": [107, 108, 113]}, "zero_point_energy_eV": 4.237, "atoms_Å": "V 0.000 0.000 0.000; C 1.071 2.625 1.397; S -0.504 2.159 0.616; H 1.208 2.097 2.352; H 1.073 3.709 1.588; H 1.918 2.380 0.739; C -3.080 -0.627 0.241; S -1.842 -0.867 -1.071; H -2.681 -0.948 1.214; H -3.974 -1.228 0.012; H -3.373 0.430 0.315; C 0.966 -2.768 1.154; S 0.577 -1.157 1.904; H 1.006 -3.536 1.943; H 0.195 -3.054 0.424; H 1.938 -2.738 0.641; C 1.129 0.867 -2.823; S 1.785 -0.124 -1.446; H 0.758 1.837 -2.461; H 1.932 1.046 -3.555; H 0.303 0.344 -3.327"}}], "notes_on_the_results": {"doubts": ["ωB97M-V lies 0.41 eV outside the other functionals' range for e⁻ + V(SMe)4 → V(SMe)3 + SMe⁺ (rearranged) + 2 e⁻ (and over 0.3 eV for the adiabatic electron affinity, the anion's vertical detachment energy and 2 more thresholds), so the main value is unsure. In smaller compounds of transition metals where it did so, CCSD(T) usually lay towards the others.", "The double hybrid lies 0.66 eV outside the other functionals' range for the adiabatic ionisation energy (and over 0.6 eV for the vertical ionisation energy). Either side may be wrong, as where one determinant describes a species badly.", "In the reference determinant of B2GP-PLYP-D3(BJ), V(SMe)3⁺ is a mixture of spins (⟨S²⟩ is 1.16, against 0.75 for a pure doublet), which makes B2GP-PLYP-D3(BJ) less sure.", "In the reference determinant of B2GP-PLYP-D3(BJ), V(SMe)4 at the anion's structure is a mixture of spins (⟨S²⟩ is 0.93, against 0.75 for a pure doublet), which makes B2GP-PLYP-D3(BJ) less sure."]}, "run_times": ["ωB97X-D3(BJ) relaxations of a neutral species, with its vibrations, and its single points in four functionals and with spin–orbit coupling, and its ions at that structure, its Hartree–Fock orbitals and its dipole in small fields, in PySCF, 2 runs (16 to 21 atoms): 1,832 to 3,007 s each on 8 vCPUs (AMD EPYC).", "search over the ions' shapes, conformers and spins, with the learned potential OrbMol-v2, 3 runs (5 to 21 atoms): 27 to 225 s each on 4 vCPUs (AMD EPYC).", "ωB97X-D3(BJ) relaxations of a cation, with its vibrations, and its single points in four functionals and with spin–orbit coupling, in PySCF, 2 runs (16 to 21 atoms): 2,354 to 4,051 s each on 8 vCPUs (AMD EPYC).", "ωB97X-D3(BJ) relaxations of an anion, with its vibrations, and its single points in four functionals and with spin–orbit coupling, in PySCF, 2 runs (16 to 21 atoms): 1,612 to 5,675 s each on 8 vCPUs (AMD EPYC).", "ωB97X-D3(BJ) relaxations of an anion, with a single point in ωB97M-V, in PySCF (16 atoms): 79 s on 8 vCPUs (AMD EPYC).", "ωB97X-D3(BJ) relaxations of a neutral species, with its vibrations, and its single points in four functionals and with spin–orbit coupling, and its ions at that structure, its Hartree–Fock orbitals and its dipole in small fields, in PySCF (5 atoms): 114 s on 4 vCPUs (AMD EPYC).", "ωB97X-D3(BJ) relaxations of a cation, with its vibrations, and its single points in four functionals and with spin–orbit coupling, in PySCF (5 atoms): 112 s on 4 vCPUs (AMD EPYC).", "ωB97X-D3(BJ) relaxations of an anion, with its vibrations, and its single points in four functionals and with spin–orbit coupling, in PySCF (5 atoms): 72 s on 4 vCPUs (AMD EPYC)."]}